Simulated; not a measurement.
{"reaction": "[Hf(OH)₂(H₂O)₆]²⁺ + C₂H₈O₇P₂ ⇌ [Hf(C₂H₆O₇P₂)(H₂O)₆]²⁺ + 2 H₂O", "what": "Exchange of hydroxide, oxide or water for C₂H₈O₇P₂, to give Hf(IV) with 1 × 1-hydroxyethane-1,1-diphosphonate, at a net charge of +2", "ligand": {"name": "1-hydroxyethane-1,1-diphosphonate", "as_a_neutral_molecule": "C₂H₈O₇P₂", "SMILES_without_its_movable_protons,_and_with_its_donors_numbered": "[O-:1]P([O-:2])(=[O:3])C(C)([O-:7])P([O-:4])([O-:5])=[O:6]"}, "about": "An equilibrium in water at 25 °C and infinite dilution, of the sort that decides what wet etches, cleans and polishes dissolve and keep in solution. A complex here has one central atom, and is given in its lowest form found, with whatever number of bound waters that has. Ions and ligands are crossed to fill series, so many of these species would really precipitate, polymerise or react further, or form too slowly to be seen, and none of that is considered.", "series": ["Exchange of hydroxide, oxide or water for C₂H₈O₇P₂, to give M(IV) with 1 × 1-hydroxyethane-1,1-diphosphonate, at a net charge of +2", "Exchange of hydroxide, oxide or water for L, with a charge of 0, to give Hf(IV) with 1 × L, at a net charge of +2", "Exchange of hydroxide, oxide or water for C₂H₈O₇P₂, to give Hf(IV) with n × 1-hydroxyethane-1,1-diphosphonate, at a net charge of +2", "Exchange of hydroxide, oxide or water for C₂H₈O₇P₂, to give Hf(IV) with 1 × 1-hydroxyethane-1,1-diphosphonate, at a net charge of q"], "method": {"solvent": "There are two models of the water, both inside a continuum. The fuller one gives each solute 12 explicit outer waters, beyond any that are bound to its centre. The other has no outer waters. The continuum has no hydrogen bonds, and hydrates small or highly charged ions too weakly, so without outer waters a reaction that neutralises charge is often too favourable by many powers of ten.", "structures": "The learned potential OrbMol-v2, with a cheap continuum and corrections from DFT, searched the number of bound waters, the donors, the protons' places, the shape and the conformation. The lowest forms were then relaxed in B3LYP-D4 by PySCF, in C-PCM water with SMD's radii, with def2-SVP on H to F, def2-TZVP on heavier atoms (less the main groups' f functions), and diffuse functions on N, chalcogens and halogens. They were ranked by their free energy in ωB97M-V, the main method, less 8 kJ/mol for each bound water, which is our estimate of its gain from outer waters. The lowest was given outer waters, as were any close second and any likely form with one or two more bound waters, which may last only among outer ones. The lowest of those was then taken, by that method and the potential's vibrations, or by DFT's own where those were in doubt. It's used in every method. The model with no outer waters uses the form from which that cluster was begun, which needn't be its own lowest. Except under its clusters, a species is described below as it is with no outer waters.", "outer_waters": "The learned potential searched about 250 arrangements of the outer waters on that form, and B3LYP-D4 relaxed the whole of the likeliest cluster in which the solute keeps its protons and ligands. Its vibrations are from one-sided differences of DFT's forces, less the potential's estimate of their anharmonic error. A solute X has the chemical potential of X(H₂O)₁₂, less that of (H₂O)₁₂ at a twelfth of the liquid's concentration. One minimum so stands for the liquid's many arrangements. Bound waters may come off as it relaxes, which leaves more than 12 outer ones, and those further ones are subtracted at water's own chemical potential. The solute's conformation isn't searched again among the waters, so it may keep an inner hydrogen bond that they would really open. A free ligand, or an ion with only water's ligands, usually has the mean of two or three independent searches. Any CCSD(T) value with outer waters is ωB97M-V's, plus what CCSD(T) changes in the reaction without them, in which each proton is for this counted as H₃O⁺ less H₂O. There is none if a species has another form among the waters.", "free_energies": "All methods share the terms for nuclear motion: a rigid rotor with B3LYP-D4's unscaled harmonic vibrations, from differences of its forces, with Grimme's free-rotor entropy for modes under about 100 cm⁻¹. Small imaginary wavenumbers, which waters' nearly free turns often give, count as real. The terms include the spin's multiplicity and the symmetry number, which for a complex and its clusters is that of its donors on the nearest ideal polyhedron, halved if it's chiral and its ligand isn't. A linear complex has the whole molecule's, if that is larger. Other forms, conformers and orbital degeneracy aren't counted. Solutes are at 1 mol/L, and water is the pure liquid.", "stand_ins": "So it searched again, with a closed-shell element standing in for the centre, for the outer waters of [Hf(OH)₂(H₂O)₆]²⁺, and for the outer waters of [Hf(C₂H₆O₇P₂)(H₂O)₆]²⁺. DFT relaxed both results with the real element, and the second was taken if it was clearly lower or a new form.", "open_forms": "Where one of the free ligand's lowest forms was closed by a hydrogen bond from an acidic OH, its open conformers were searched too, and the lowest was also given outer waters, unless it lay far higher.", "energies": "Final energies are single points by PySCF, in the def2-TZVPD basis with density fitting, in SMD's continuum of water at 25 °C, with SMD18's radii for Br and I and at least 2 Å for each metal. Elements past Kr have def2's scalar-relativistic core potentials, and there is no other relativity, no spin–orbit coupling and no counterpoise correction. The second continuum is C-PCM, with 1.2 times the van der Waals radii (1.32 Å for H, and at least 2.4 Å for metals) and no surface tensions. The values in a vacuum are on the same structures. There most ions with two or more negative charges don't bind their last electrons, which only the basis holds in.", "water": "With outer waters, a water molecule's chemical potential is the step from (H₂O)₁₂ to (H₂O)₁₃, by the means of about 16 searches of each. Without them, it's that of one molecule in the continuum, at 55.34 mol/L.", "properties": "Charges, spins and Wiberg's bond orders are of ωB97M-V's orbitals in SMD, in intrinsic atomic orbitals that are built on the free atoms' Hartree–Fock orbitals. The frontier levels are that calculation's too, where the lowest empty one is often a diffuse state, and the dipole is about the centre of mass.", "tests": "Of 464 species that were searched again with twice the starts, 13 came out over 14 kJ/mol lower with outer waters, which is 2.5 powers of ten in a constant, and 13 as much higher. The largest fall was 25 kJ/mol. Of 925 searches of outer waters on ions that had several, 1 ended over 25 kJ/mol above their middle one, or the lower of two. Such a stray is left out, but wouldn't be noticed in a complex with a ligand, which nearly always has only one. In 189 reactions with no outer waters, ωB97M-V/def2-QZVPPD was 2.9 kJ/mol from the main method on average (4.2% of their free energies' mean size). In 189 reactions with no outer waters, ωB97M-V by Psi4 was 0.9 kJ/mol from the main method on average (1.3% of their free energies' mean size).", "runs": "The runs below include those on rival forms, whose warnings needn't apply to the forms that are used."}, "results": [{"model": "with 12 outer waters", "equation": "[Hf(OH)₂(H₂O)₆]²⁺ + C₂H₈O₇P₂ ⇌ [Hf(C₂H₆O₇P₂)(H₂O)₆]²⁺ + 2 H₂O", "known_error": "We found too few measured constants of this sort to check it. As a rough guide, this is the check of our binding constants. Against 553 binding constants that were measured, or follow from measured constants, ωB97M-V's values with 12 outer waters were 2.5 powers of ten off on average (50% of their mean size), with a mean error of +1.8.", "scatter": "Independent searches of one solute's outer waters scatter by about 6 kJ/mol, which here is a standard deviation of about 1.4 in the value.", "log₁₀ K of exchange": {"ωB97M-V": 13.4, "PBE0-D3(BJ)": 12.5, "r²SCAN-D4": 9.7}, "agreement": "The 3 methods agree in sign, and span 3.7, or 28% of ωB97M-V's value. They share the structures and the model of the water, whose errors aren't in that spread."}, {"model": "with no outer waters", "equation": "[Hf(OH)₂(H₂O)₆]²⁺ + C₂H₈O₇P₂ ⇌ [Hf(C₂H₆O₇P₂)(H₂O)₆]²⁺ + 2 H₂O", "known_error": "We found too few measured constants of this sort to check it. As a rough guide, this is the check of our binding constants. Against 553 binding constants that were measured, or follow from measured constants, ωB97M-V's values with no outer waters were 9.3 powers of ten off on average (185% of their mean size), with a mean error of +9.3.", "log₁₀ K of exchange": {"ωB97M-V": 18.3, "PBE0-D3(BJ)": 18.5, "r²SCAN-D4": 16.6, "LC-ωPBE-D3(BJ)": 20.4}, "agreement": "The 4 methods agree in sign, and span 3.8, or 21% of ωB97M-V's value. They share the structures and the model of the water, whose errors aren't in that spread.", "in_another_continuum": {"ωB97M-V in C-PCM": 15.8}}], "free_energy's_parts_kJ_per_mol": {"ωB97M-V energy in a vacuum": -71.1, "ωB97M-V SMD solvation": -42.2, "B3LYP-D4 nuclear motion, with spin and symmetry": 8.9, "total with no outer waters": -104.4, "ωB97M-V change to the model with outer waters": 27.9, "total with 12 outer waters": -76.5}, "species": [{"species": "[Hf(OH)₂(H₂O)₆]²⁺", "spin": "singlet", "coordination_number": 8, "shape": "dodecahedral", "bonds_to_the_centre": [{"donor": "OH", "B3LYP-D4_lengths_Å": [2.014, 2.015], "ωB97M-V_bond_orders": [0.83, 0.83]}, {"donor": "H₂O", "B3LYP-D4_lengths_Å": [2.299, 2.301, 2.313, 2.314, 2.368, 2.37], "ωB97M-V_bond_orders": [0.34, 0.34, 0.34, 0.34, 0.3, 0.3]}], "ωB97M-V_charges_e": {"Hf": 1.75, "H₂O, on average": 0.2, "OH, on average": -0.47}, "most_positive_proton": {"on": "O", "ωB97M-V_charge_e": 0.444, "B3LYP-D4_bond_length_Å": 0.971}, "ωB97M-V_levels_eV": {"highest filled": -10.858, "lowest empty": 0.367}, "ωB97M-V_dipole_D": 13.22, "ωB97M-V_SMD_solvation_energy_kJ_per_mol": -984.5, "B3LYP-D4_zero_point_energy_kJ_per_mol": 460.3, "symmetry_number": 1.0, "searched": {"relaxations by the learned potential": 264, "constitutions ranked by DFT": 10, "forms that DFT began to relax": 6}, "other_forms": [{"form": "[Hf(OH)₂(H₂O)₅]²⁺", "spin": "singlet", "shape": "pentagonal bipyramidal", "donors": {"H₂O": 5, "OH": 2}, "free_energy_above_it_with_no_outer_waters_kJ_per_mol": {"ωB97M-V": -10.1, "PBE0-D3(BJ)": -17.0, "r²SCAN-D4": -9.5, "LC-ωPBE-D3(BJ)": -16.7}}, {"form": "[Hf(OH)₂(H₂O)₄]²⁺", "spin": "singlet", "shape": "octahedral", "donors": {"OH": 2, "H₂O": 4}, "free_energy_above_it_with_no_outer_waters_kJ_per_mol": {"ωB97M-V": -8.2, "PBE0-D3(BJ)": -18.9, "r²SCAN-D4": -3.6, "LC-ωPBE-D3(BJ)": -21.2}}], "forms_compared_with_outer_waters": {"about": "Each is from its own search, and as DFT left it. Their free energies are by ωB97M-V and the learned potential's vibrations, and are unsure by about 10 kJ/mol. ", "forms": [{"form": "[Hf(OH)₂(H₂O)₆]²⁺", "spin": "singlet", "shape": "dodecahedral", "donors": {"H₂O": 6, "OH": 2}, "free_energy_kJ_per_mol": 0}, {"form": "[Hf(OH)₂(H₂O)₅]²⁺", "spin": "singlet", "shape": "capped trigonal prismatic", "donors": {"H₂O": 5, "OH": 2}, "free_energy_kJ_per_mol": 2}]}, "its_clusters_with_outer_waters": [{"hydrogen_bonds_given_to_the_outer_waters": 8, "hydrogen_bonds_taken_from_them": 2, "ωB97M-V_charge_on_them_e": 0.48, "B3LYP-D4_bonds_to_the_centre_Å": {"OH": [2.056, 2.064], "H₂O": [2.227, 2.276, 2.305, 2.316, 2.347, 2.364]}, "ωB97M-V_chemical_potential_less_that_with_no_outer_waters_kJ_per_mol": -42.9}, {"hydrogen_bonds_given_to_the_outer_waters": 10, "hydrogen_bonds_taken_from_them": 3, "ωB97M-V_charge_on_them_e": 0.54, "B3LYP-D4_bonds_to_the_centre_Å": {"OH": [2.065, 2.069], "H₂O": [2.242, 2.246, 2.3, 2.319, 2.34, 2.371]}, "ωB97M-V_chemical_potential_less_that_with_no_outer_waters_kJ_per_mol": -46.0}]}, {"species": "C₂H₈O₇P₂", "spin": "singlet", "the_ligands'_movable_protons_are_on": {"phosphoryl O": 4, "alcohol O": 1}, "conformation": "closed by a hydrogen bond from an acidic OH to another of its oxygens", "most_positive_proton": {"on": "O", "ωB97M-V_charge_e": 0.451, "B3LYP-D4_bond_length_Å": 0.976}, "ωB97M-V_most_negative_donor's_charge_e": -1.05, "ωB97M-V_levels_eV": {"highest filled": -10.23, "lowest empty": 0.71}, "ωB97M-V_dipole_D": 6.48, "ωB97M-V_SMD_solvation_energy_kJ_per_mol": -87.7, "B3LYP-D4_zero_point_energy_kJ_per_mol": 336.8, "symmetry_number": 1, "searched": {"relaxations by the learned potential": 528, "constitutions ranked by DFT": 3, "forms that DFT began to relax": 8}, "other_forms": [{"form": "C₂H₈O₇P₂", "spin": "singlet", "the_ligands'_movable_protons_are_on": {"phosphoryl O": 4, "alcohol O": 1}, "free_energy_above_it_with_no_outer_waters_kJ_per_mol": {"ωB97M-V": 6.8, "PBE0-D3(BJ)": 8.3, "r²SCAN-D4": 8.7, "LC-ωPBE-D3(BJ)": 6.3}}], "its_clusters_with_outer_waters": [{"hydrogen_bonds_given_to_the_outer_waters": 4, "hydrogen_bonds_taken_from_them": 5, "ωB97M-V_charge_on_them_e": 0.27, "ωB97M-V_chemical_potential_less_that_with_no_outer_waters_kJ_per_mol": -46.1}, {"hydrogen_bonds_given_to_the_outer_waters": 4, "hydrogen_bonds_taken_from_them": 6, "ωB97M-V_charge_on_them_e": 0.22, "ωB97M-V_chemical_potential_less_that_with_no_outer_waters_kJ_per_mol": -39.7}, {"hydrogen_bonds_given_to_the_outer_waters": 5, "hydrogen_bonds_taken_from_them": 7, "ωB97M-V_charge_on_them_e": 0.28, "ωB97M-V_chemical_potential_less_that_with_no_outer_waters_kJ_per_mol": -45.6}]}, {"species": "[Hf(C₂H₆O₇P₂)(H₂O)₆]²⁺", "spin": "singlet", "coordination_number": 8, "shape": "square antiprismatic", "bonds_to_the_centre": [{"donor": "phosphoryl O of C₂H₆O₇P₂", "B3LYP-D4_lengths_Å": [2.086, 2.109], "ωB97M-V_bond_orders": [0.62, 0.58]}, {"donor": "H₂O", "B3LYP-D4_lengths_Å": [2.245, 2.252, 2.266, 2.271, 2.277, 2.29], "ωB97M-V_bond_orders": [0.41, 0.4, 0.37, 0.38, 0.37, 0.36]}], "ωB97M-V_charges_e": {"Hf": 1.8, "C₂H₆O₇P₂": -1.06, "H₂O, on average": 0.21}, "the_ligands'_movable_protons_are_on": {"phosphoryl O": 2, "alcohol O": 1}, "most_positive_proton": {"on": "O", "ωB97M-V_charge_e": 0.451, "B3LYP-D4_bond_length_Å": 0.972}, "ωB97M-V_levels_eV": {"highest filled": -10.347, "lowest empty": 0.341}, "ωB97M-V_dipole_D": 28.14, "ωB97M-V_SMD_solvation_energy_kJ_per_mol": -1052.8, "B3LYP-D4_zero_point_energy_kJ_per_mol": 682.5, "symmetry_number": 1.0, "searched": {"relaxations by the learned potential": 308, "constitutions ranked by DFT": 32, "forms that DFT began to relax": 6}, "B3LYP-D4_harmonic_wavenumbers_cm⁻¹": "50 77 81 100 114 120 124 137 161 165 166 173 177 185 196 200 204 210 222 226 227 239 244 248 257 262 265 289 295 305 307 313 316 324 332 340 351 364 376 380 393 406 410 426 436 459 462 477 516 532 540 554 619 631 639 644 654 664 699 795 837 865 874 918 976 991 1003 1037 1069 1096 1113 1129 1151 1231 1313 1386 1435 1443 1541 1572 1585 1595 1600 1633 3046 3134 3153 3288 3307 3518 3725 3728 3730 3733 3734 3737 3776 3777 3804 3810 3811 3815", "B3LYP-D4_atoms_Å": "Hf 0.000 0.000 0.000; O -0.227 1.630 -1.282; P -0.284 2.153 -2.731; O 1.152 2.748 -3.093; O -1.335 3.157 -3.010; C -0.463 0.628 -3.783; C -0.315 0.941 -5.270; O -1.743 0.043 -3.489; P 0.803 -0.562 -3.187; O 0.344 -1.043 -1.800; O 0.692 -1.762 -4.210; O 2.147 0.105 -3.144; H 0.690 1.323 -5.494; H -0.490 0.032 -5.862; H -1.052 1.704 -5.563; O 1.224 -0.563 1.851; O -0.356 -2.199 0.417; O -1.501 0.144 1.672; O 2.184 0.278 -0.439; O -2.086 -0.352 -0.828; O 0.423 1.898 1.185; H 1.847 2.052 -3.085; H -2.440 0.550 -3.940; H 1.305 -2.508 -4.079; H 2.407 0.300 -1.407; H 2.049 -1.058 1.706; H 0.771 -0.991 2.597; H -0.632 -2.483 1.304; H -0.910 -2.682 -0.219; H -1.276 0.596 2.503; H -2.073 -0.610 1.895; H 2.651 1.014 -0.010; H -2.110 -0.242 -1.815; H -2.789 0.213 -0.469; H 1.074 1.881 1.906; H 0.597 2.689 0.647", "its_clusters_with_outer_waters": [{"hydrogen_bonds_given_to_the_outer_waters": 11, "hydrogen_bonds_taken_from_them": 4, "ωB97M-V_charge_on_them_e": 0.8, "B3LYP-D4_bonds_to_the_centre_Å": {"phosphoryl O of C₂H₆O₇P₂": [2.11, 2.154], "H₂O": [2.22, 2.226, 2.247, 2.253, 2.256, 2.29]}, "ωB97M-V_chemical_potential_less_that_with_no_outer_waters_kJ_per_mol": -78.4}], "the_first_cluster's_B3LYP-D4_atoms_Å": "Hf 0.000 0.000 0.000; O -0.216 1.669 -1.274; P -0.163 2.284 -2.670; O 1.319 2.798 -2.966; O -1.107 3.424 -2.861; C -0.405 0.849 -3.813; C -0.235 1.229 -5.282; O -1.694 0.277 -3.558; P 0.844 -0.416 -3.271; O 0.372 -0.928 -1.908; O 0.791 -1.602 -4.303; O 2.203 0.225 -3.247; H 0.783 1.589 -5.483; H -0.431 0.353 -5.917; H -0.945 2.025 -5.552; O 1.174 -0.502 1.856; O -0.110 -2.228 0.272; O -1.585 -0.185 1.595; O 2.163 0.292 -0.402; O -2.049 -0.337 -0.966; O 0.148 1.864 1.207; H 1.942 2.033 -3.054; H -2.435 0.837 -3.936; H -0.116 -2.073 -4.320; H 2.438 0.395 -1.339; H 1.769 -1.266 1.858; H 0.854 -0.345 2.796; H -0.443 -2.536 1.153; H -0.668 -2.686 -0.405; H -1.656 0.504 2.300; H -1.641 -1.063 2.051; H 2.720 0.892 0.182; H -2.012 -0.110 -1.934; H -2.771 0.221 -0.574; H 0.709 2.033 2.005; H -0.157 2.729 0.826; O -1.971 -3.073 -1.533; H -2.330 -2.188 -1.311; H -2.631 -3.714 -1.228; O -3.777 1.677 -4.402; H -3.920 2.233 -3.592; H -4.558 1.106 -4.468; O -1.635 -2.527 -4.246; H -1.982 -1.613 -4.201; H -1.768 -2.861 -3.327; O 1.825 2.228 3.298; H 1.801 3.042 3.824; H 1.551 1.504 3.899; O -1.346 -2.663 2.636; H -0.916 -2.698 3.525; H -2.065 -3.313 2.655; O 0.440 0.024 4.325; H -0.426 0.482 4.259; H 0.262 -0.853 4.734; O -3.748 3.210 -2.157; H -2.782 3.324 -2.318; H -3.811 2.601 -1.392; O -1.846 1.497 3.699; H -2.698 1.460 4.160; H -1.652 2.441 3.585; O -0.108 -2.580 5.095; H -0.669 -2.755 5.868; H 0.662 -3.161 5.205; O -3.934 1.356 -0.022; H -3.673 1.695 0.850; H -4.828 1.000 0.104; O -0.763 4.221 0.206; H -1.551 4.560 0.657; H -1.034 4.102 -0.722; O 3.571 1.865 1.168; H 3.051 1.985 1.995; H 4.411 1.469 1.446"}], "run_times": ["a search by a learned potential (OrbMol-v2, with a cheap continuum), with single points by B3LYP-D4 in C-PCM water in PySCF, 2 runs (3 to 23 atoms): 18 to 233 s each on 8 vCPUs (AMD EPYC).", "relaxation of the likeliest forms by B3LYP-D4 in C-PCM water, in PySCF, 3 runs (19 to 23 atoms): 291 to 755 s each on 8 vCPUs (AMD EPYC, Intel Xeon).", "a search by a learned potential (OrbMol-v2, with a cheap continuum), with single points and forces by B3LYP-D4 in C-PCM water in PySCF (26 atoms): 287 s on 8 vCPUs (AMD EPYC).", "relaxation of the likeliest forms by B3LYP-D4 in C-PCM water, in PySCF (3 atoms): 17 s on 4 vCPUs (AMD EPYC).", "vibrations by B3LYP-D4 in C-PCM water, in PySCF (3 atoms): 5 s on 4 vCPUs (AMD EPYC).", "def2-TZVPD single points in PySCF, in four functionals in SMD water, and in ωB97M-V also in C-PCM and a vacuum, 9 runs (3 to 23 atoms): 11 to 693 s each on 4 vCPUs (AMD EPYC).", "vibrations by B3LYP-D4 in C-PCM water, in PySCF, 5 runs (17 to 23 atoms): 295 to 605 s each on 16 vCPUs (AMD EPYC, Intel Xeon).", "a search of outer waters by a learned potential (OrbMol-v2, with a cheap continuum), 11 runs (55 to 72 atoms): 607 to 1,419 s each on 32 vCPUs (AMD EPYC, Intel Xeon).", "relaxation with outer waters by B3LYP-D4 in C-PCM water, in PySCF, 14 runs (55 to 59 atoms): 647 to 1,291 s each on 16 vCPUs (AMD EPYC, Intel Xeon).", "a search of outer waters by a learned potential (OrbMol-v2, with a cheap continuum), with a closed-shell stand-in for the centre, 5 runs (56 to 72 atoms): 1,150 to 2,584 s each on 32 vCPUs (AMD EPYC, Intel Xeon).", "def2-TZVPD single points in PySCF, in three functionals in SMD water, 2 runs (56 atoms): 1,453 to 1,495 s each on 16 vCPUs (AMD EPYC, Intel Xeon).", "def2-TZVPD single points in PySCF, in three functionals in SMD water, 8 runs (55 to 59 atoms): 689 to 1,316 s each on 32 vCPUs (AMD EPYC, Intel Xeon).", "vibrations with outer waters by B3LYP-D4 in C-PCM water, in PySCF, 21 runs (55 to 72 atoms): 1,517 to 5,524 s each on 32 vCPUs (AMD EPYC, Intel Xeon).", "a search by a learned potential (OrbMol-v2, with a cheap continuum), with single points by B3LYP-D4 in C-PCM water in PySCF (19 atoms): 160 s on 16 vCPUs (AMD EPYC).", "a search by a learned potential (OrbMol-v2, with a cheap continuum), with single points and forces by B3LYP-D4 in C-PCM water in PySCF, 2 runs (19 to 39 atoms): 192 to 1,855 s each on 16 vCPUs (AMD EPYC, Intel Xeon).", "relaxation of the likeliest forms by B3LYP-D4 in C-PCM water, in PySCF (36 atoms): 1,448 s on 16 vCPUs (AMD EPYC).", "def2-TZVPD single points in PySCF, in four functionals in SMD water, and in ωB97M-V also in C-PCM and a vacuum, 4 runs (36 atoms): 893 to 1,121 s each on 16 vCPUs (AMD EPYC).", "vibrations by B3LYP-D4 in C-PCM water, in PySCF, 2 runs (36 atoms): 927 to 1,080 s each on 32 vCPUs (AMD EPYC).", "relaxation with outer waters by B3LYP-D4 in C-PCM water, in PySCF, 2 runs (72 atoms): 1,949 to 3,622 s each on 32 vCPUs (AMD EPYC, Intel Xeon).", "def2-TZVPD single points in PySCF, in three functionals in SMD water (72 atoms): 1,485 s on 60 vCPUs (Intel Xeon)."]}